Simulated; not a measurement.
{"formula": "Co3Pt5", "space_group": "P4/mmm", "property": "Bader charges", "method": {"name": "r²SCAN, with Bader's analysis of the density", "program": "our DFT code", "known_error": "In our tests on over 100 crystals, our DFT code's and VASP's mean charges of an element differed by 0.01 e in the median, and by about 0.3 e at most, in perchlorates, where our DFT code's match a calculation with all the electrons."}, "notes": ["Sites are numbered by element in the order of the structure's list, and are given only where an element's atoms differ by 0.05 e or more.", "A Bader charge is not an oxidation state: in a salt it's usually smaller, and in an alloy it also counts how the atoms share the space.", "Our own script averages the atoms' charges, and gives any maximum of the density on a bond between two like atoms of a non-metal or metalloid to those atoms.", "Electrons between the atoms, as in an electride, count as an atom's unless the density has a maximum there.", "The values leave out spin–orbit coupling.", "The remaining notes are on the crystal's structure and ground state.", "r²SCAN puts the magnetic metals Cr, Fe and Co too low in energy beside many of their compounds, so one that has been made can seem unstable, most of all where that element is among its competing phases.", "r²SCAN can give a metal moments that are too large, or that the real one lacks, and can choose the wrong order."], "structure": {"cell": {"a": 2.704, "c": 15.155}, "sites": [["Co", "1a", 0, 0, 0], ["Co", "2h", 0.5, 0.5, 0.3775], ["Pt", "1b", 0, 0, 0.5], ["Pt", "2g", 0, 0, 0.2593], ["Pt", "2h", 0.5, 0.5, 0.1191]], "relaxed_in": "r²SCAN", "starting_structure": "a calculated one from the Alexandria database"}, "values": {"mean_charges_e": {"Co": 0.63, "Pt": -0.38}, "charges_of_unlike_sites_e": {"Pt1": -0.58, "Pt2": -0.32, "Pt3": -0.33}, "mean_basin_volumes_Å3": {"Co": 9.8, "Pt": 16.3}}, "ground_state": {"method": "r²SCAN", "program": "our DFT code", "energy_above_hull_meV_per_atom": 1, "magnetic_order": "ferromagnetic"}, "run_times": {"this_property": ["Our DFT code, r²SCAN single point with Bader charges (8 atoms, 784 k-points, spin-polarised): 96 s on 4 vCPUs (AMD EPYC)."]}}